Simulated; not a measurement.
{"material": "amorphous Al₂O₃", "defect": "Zn in place of Al", "method": "These results are calculated by density functional theory, in the hybrid HSE06 unless a key names another functional. The film is modelled by 6 periodic cells, with no surface, which were chosen from 8 for a low energy and a wide gap. First the learned potential PET-MAD-S 1.6 quenched them from the melt at about 60 K/ps, with springs to keep hot anions from pairing. r²SCAN then aged each by keeping whichever of over 100 local disturbances lowered it, and r²SCAN+rVV10 relaxed it to zero stress. Plain r²SCAN then relaxed its atoms once more. Each site is a random Al atom of a cell. The film only relaxes about the defect, and isn't melted or annealed with it, so an impurity that was there during growth may be bonded otherwise. Our plane-wave PAW DFT code relaxed each charge at fixed volume and spin, first in r²SCAN (500 eV) from distorted starts and from the neighbouring charges' structures, and then in HSE06 (450 eV) from the best of those, at the k-point (¼, ¼, ¼), with Γ too for the band edges. Spin–orbit coupling and zero-point motion are left out. Charged cells have Kumagai and Oba's correction, and vertical levels that of Gake et al., both in our own code, with the film's dielectric constants from perturbation theory in r²SCAN, at Γ in one to three of its cells.", "known_error": "In our tests, mostly on vacancies, H and main-group guests in oxides and nitrides, a site's thermodynamic level in HSE06 moved by 0.05 eV in VASP at the same structures (root mean square), by 0.2 in a cell four times as large, and by 0.2 with 60% more starts, which moved a mean of six sites by 0.1. Most hardly moved, and a few by 1 eV or more. Those starts moved HSE06's vertical levels by 0.4 eV, and formation energies in both HSE06 and r²SCAN by 0.2, apart from two sites in Si₃N₄. Where we compared them, HSE06's gaps of such cells lay from about 1.5 eV under measured ones (SiO₂ and AlN) to about 1 over (Nb₂O₅), so whether a level near an edge is in a real film's gap isn't settled.", "check_against_measurements": "In HSE06, eleven vertical levels in amorphous oxides were 0.9 eV from measured absorption, photoemission and detrapping energies (root mean square), which misses our bar of 0.6, though an absorption also has the attraction that these leave out. The error in a change was 1.2 eV, against 2.1 for predicting none. HSE06's thermodynamic levels in two silicate glasses failed against redox potentials in melts: under 80% of pairs were in order, and changes were worse than predicting none. A melt compensates each charge and these cells don't, and the errors follow the defect's charge, by about 1 eV for each unit.", "definitions": "A level is the Fermi level at which two relaxed charges are equal in energy, whatever barrier lies between them. A vertical level keeps the atoms of its first charge, and has no attraction between electron and hole. Each method's edges are its own highest filled and lowest empty levels of the same cell with nothing added. They can be tail states, and they and the film's own traps can lie on the miscoordinated atoms that a fast quench leaves. U is the level at which a charge gains an electron less that at which it loses one. It is given only at sites where every carrier is on or beside the defect, and the spin on the Zn changes in both steps with no bond between anions made or broken, so its mean needn't be the difference of the mean levels. A carrier counts as spread if under about half of it lies in a sphere of 15 atoms' volume. So small a cell can't hold a shallow, hydrogen-like state. A state with no unpaired electron is spin-restricted. Each method has its own state of each charge, which is the lowest that it found, except that one with a spread carrier has to be 0.7 eV lower to count, and one with a carrier trapped elsewhere 0.5 eV. Charges that weren't tried can be lower, as the film itself can trap further carriers. A bond is any contact within 0.45 Å of the covalent radii's sum that no third atom bridges at over 80°. Formation energies have the Fermi level at the method's own valence edge, and exchange atoms with hcp Zn and fcc Al. They leave out what the glass itself gained, where undoing the defect shows a gain. If the Zn held all the change, its formal valence would be the charge plus 3. An atom's spin or share is that in its Voronoi cell.", "charges_tried": ["0", "−1"], "site": "5 of 6", "place_angstrom": [3.4, 6.16, 10.21], "bonds_of_the_Al_that_was_there_in_r2scan": "O at 1.78, O at 1.78, O at 1.82, O at 1.84, O at 2.09 Å", "the_host_cells_atoms_by_number_of_bonds_in_r2scan": {"Al": {"4": 24, "5": 18, "6": 2}, "O": {"2": 4, "3": 58, "4": 4}}, "structure_before_relaxing_made_from_the_r2scan_host": {"lattice_angstrom": [[10.76, 0.053, -0.124], [0.053, 10.451, 0.085], [-0.123, 0.085, 10.452]], "positions_angstrom": {"Al1": [5.57, 2.21, 2.63], "Al2": [6.56, 7.58, 10.44], "Al3": [8.26, 2.24, 7.97], "Al4": [1.29, 0.27, 4.81], "Al5": [3.82, 8.8, 1.04], "Al6": [1.55, 2.89, 6.32], "Al7": [9.18, 9.46, 0.87], "Al8": [4.74, 8.93, 8.48], "Al9": [1.46, 7.59, 5.53], "Al10": [5.71, 5.03, 8.74], "Al11": [4.79, 2.95, 6.31], "Al12": [0.52, 2.79, 3.82], "Al13": [7.01, 4.79, 1.19], "Al14": [9.42, 7.19, 7.05], "Al15": [5.37, 8.27, 4.06], "Al16": [2.75, 3.85, 2.06], "Al17": [10.48, 10.25, 8.64], "Al18": [10.44, 5.08, 5.86], "Al19": [2.83, 6.94, 2.74], "Al20": [4.54, 10.47, 5.92], "Al21": [7.46, 10.22, 8.78], "Al22": [10.41, 4.63, 1.31], "Al23": [8.62, 9.51, 6.16], "Al24": [3.14, 4.82, 4.74], "Al25": [3.12, 3.59, 9.37], "Al26": [5.78, 2.25, 10.0], "Al27": [2.93, 1.21, 8.31], "Al28": [8.92, 5.18, 9.27], "Al29": [6.13, 7.31, 6.44], "Al30": [8.54, 0.95, 3.16], "Al31": [6.01, 5.14, 3.85], "Al32": [3.06, 6.56, 7.48], "Al33": [6.32, 10.14, 1.97], "Al34": [1.05, 0.19, 1.58], "Al35": [1.97, 8.87, 8.66], "Al36": [7.49, 4.44, 6.65], "Al37": [0.41, 7.01, 9.93], "Al38": [7.26, 1.35, 5.45], "Al39": [3.32, 0.72, 3.01], "Al40": [8.61, 3.69, 3.66], "Al41": [7.81, 7.52, 2.64], "Al42": [0.09, 2.44, 9.64], "Al43": [0.0, 8.19, 3.4], "O44": [5.49, 1.46, 5.67], "O45": [1.37, 1.04, 3.14], "O46": [6.76, 8.82, 3.2], "O47": [6.01, 1.39, 1.1], "O48": [0.59, 1.65, 5.54], "O49": [2.71, 6.13, 5.79], "O50": [1.42, 7.17, 3.69], "O51": [3.29, 5.27, 3.04], "O52": [8.05, 2.66, 6.27], "O53": [7.42, 4.56, 4.71], "O54": [8.45, 0.11, 4.7], "O55": [7.04, 1.45, 9.08], "O56": [8.14, 3.91, 8.41], "O57": [0.55, 8.76, 9.71], "O58": [2.18, 8.19, 7.05], "O59": [5.66, 6.67, 4.78], "O60": [8.12, 8.06, 0.96], "O61": [2.06, 6.72, 9.09], "O62": [5.58, 8.93, 0.88], "O63": [3.78, 5.03, 8.49], "O64": [10.69, 9.37, 1.88], "O65": [9.83, 6.63, 8.74], "O66": [9.94, 9.14, 7.24], "O67": [5.09, 0.41, 3.1], "O68": [5.96, 3.98, 10.24], "O69": [1.73, 2.61, 9.02], "O70": [7.2, 2.04, 3.66], "O71": [0.63, 9.15, 4.82], "O72": [3.06, 0.19, 4.79], "O73": [4.6, 7.49, 7.51], "O74": [3.69, 2.42, 2.53], "O75": [8.96, 9.92, 9.63], "O76": [0.31, 1.04, 0.32], "O77": [3.44, 9.02, 9.66], "O78": [9.87, 1.58, 8.32], "O79": [6.56, 5.89, 7.41], "O80": [1.49, 0.12, 8.21], "O81": [6.68, 6.2, 2.35], "O82": [2.82, 10.17, 1.64], "O83": [3.09, 4.43, 0.42], "O84": [3.17, 2.38, 6.88], "O85": [5.46, 9.03, 5.64], "O86": [3.96, 8.22, 3.06], "O87": [7.87, 7.94, 6.38], "O88": [8.11, 0.08, 1.75], "O89": [8.69, 4.37, 1.95], "O90": [10.12, 4.03, 10.1], "O91": [0.2, 6.18, 1.0], "O92": [7.58, 5.92, 10.23], "O93": [5.14, 6.53, 10.01], "O94": [4.21, 10.43, 7.67], "O95": [2.98, 7.2, 1.03], "O96": [8.94, 5.47, 6.64], "O97": [10.19, 4.22, 4.36], "O98": [4.72, 4.14, 5.0], "O99": [0.75, 4.2, 7.04], "O100": [7.59, 0.22, 7.0], "O101": [0.03, 6.78, 6.06], "O102": [9.26, 7.51, 3.5], "O103": [5.93, 3.94, 2.46], "O104": [5.82, 3.59, 7.51], "O105": [4.11, 2.1, 9.4], "O106": [0.99, 3.67, 2.22], "O107": [6.44, 8.82, 8.99], "O108": [2.01, 3.51, 4.68], "O109": [9.7, 2.19, 3.15], "Zn110": [3.4, 6.16, 10.21]}}, "gap_in_hse06_ev": 5.31, "gap_in_r2scan_ev": 4.22, "levels": [{"charges": "0/−1", "above_valence_edge_in_hse06_ev": 0.59, "below_conduction_edge_in_hse06_ev": 4.72, "above_valence_edge_in_r2scan_ev": 0.12, "notes_on_hse06": ["Here the spin changes on the atoms beside the Zn, and hardly on the Zn itself."]}], "vertical_levels": [{"from_charge": "0", "to_charge": "−1", "above_valence_edge_in_hse06_ev": 2.26, "below_conduction_edge_in_hse06_ev": 3.05}], "states_in_hse06": [{"charge": "0", "unpaired_electrons": 1, "carriers": "on or beside the defect", "lowest_of_the_charges_tried_at_fermi_levels": "below 0.59 eV", "formation_energy_in_r2scan_ev": 5.55, "bonds_of_the_added_Zn": "O at 1.90, O at 1.95, O at 2.02, O at 2.03 Å", "atoms_with_most_spin": [{"atom": "O93", "spin": 0.53, "from_the_added_atom_angstrom": 2.0, "bonds": "Al at 1.88, Zn at 2.02, Al at 2.02 Å"}, {"atom": "O73", "spin": 0.4, "from_the_added_atom_angstrom": 3.2, "bonds": "Al at 1.79, Al at 1.89, Al at 1.99 Å"}], "other_minima": [{"uncorrected_energy_over_this_in_hse06_ev": -0.35, "unpaired_electrons": 1, "carriers": "some trapped elsewhere in the film"}], "unpaired_electrons_tried_in_either_method": [1], "starts": {"HSE06": 3, "r²SCAN": 10}, "largest_force_ev_per_angstrom": 0.04, "relaxed_positions_of_atoms_that_moved_over_0.15_angstrom": {"Al10": [5.65, 4.95, 8.6], "O61": [1.95, 6.77, 8.99], "O63": [3.75, 4.93, 8.33], "O73": [4.63, 7.44, 7.67], "O83": [3.05, 4.26, 0.42], "O93": [5.24, 6.59, 9.7], "O95": [2.77, 7.34, 1.08]}}, {"charge": "−1", "unpaired_electrons": 0, "lowest_of_the_charges_tried_at_fermi_levels": "above 0.59 eV", "formation_energy_in_r2scan_ev": 5.68, "correction_included_in_hse06_ev": 0.19, "bonds_of_the_added_Zn": "O at 1.92, O at 1.92, O at 1.98, O at 2.06 Å", "unpaired_electrons_tried_in_either_method": [0], "starts": {"HSE06": 1, "r²SCAN": 7}, "largest_force_ev_per_angstrom": 0.028, "relaxed_positions_of_atoms_that_moved_over_0.15_angstrom": {"O63": [3.77, 4.95, 8.34], "O83": [3.03, 4.27, 0.41], "O93": [5.27, 6.51, 9.93], "O95": [2.74, 7.38, 1.08]}}]}